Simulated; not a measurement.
{"material": "amorphous P₀.₅Si₀.₅O₁.₃₇N₀.₅₉ on GaN", "family": "amorphous insulators on GaN and silicon carbide", "design": {"channel": "GaN", "host": "P", "guest": "Si", "share": 0.5, "nitrogen": 0.3}, "what": "one periodic stack of amorphous P₀.₅Si₀.₅O₁.₃₇N₀.₅₉ and GaN(0001), with two interfaces", "formula": "Ga120H18N147O63P21Si21", "method": "Quenched from the melt with the learned potential PET-MAD, and partly relaxed in r²SCAN with the channel's inner planes held. The barriers use this stack's line-up, HSE06 edges for the channel, and dielectric-dependent PBE0 edges for the vibrating glass. The channel is two mirrored halves, whose backs are capped with hydrogen and face each other across a gap.", "check_against_measurements": {"summary": "Barriers for holes were compared with 18 photoemission values from three groups, mostly of simple oxides on GaN. A change of insulator within one group's values was 0.63 eV off, against 1.03 eV for predicting no change, but among the metal oxides alone it was hardly better than predicting no change. Barriers for electrons failed the same check (1.6 eV off, no better than no change), and oxynitrides, the interface's own dipole and the other properties are unchecked.", "properties": {"barrier for holes": {"bar": "missed, with an error in a change of 0.63 eV, where 0.5 was allowed and predicting no change gives 1.03", "least_change_taken_as_resolved": "0.65 eV"}}, "failed": {"barrier for electrons": "an error in a change of 1.63 eV, against a bar of 0.50 and 1.60 for predicting no change"}}, "known_limit": "Against 12 measured cases on GaN and SiC, ten of this method's conduction edges were within about 0.8 eV, as often high as low. MgO's was about 3 eV too low, and that of an oxide of Al and Ti 1.5 eV too high. So a change in the barrier for electrons between insulators was no better than predicting none.", "caveats": ["By our own rule, a cell is partly crystallised if its cations' strongest Bragg peak is over half a perfect crystal's. Glassy ones have 0.15 to 0.4 of it, and some lie between.", "The hybrid's gaps of these glasses can miss those of real films by about 2 eV either way. Silica's is 9.9 eV against a measured 8.9 (Afanas'ev and Stesmans, 2000), and MgO's barriers on GaN are 2.3 eV for holes and 0.1 for electrons, against a measured 1.2 and 2.8 (Supardan and colleagues, 2019)."], "against_photoemission": "This very pair wasn't compared. In the check's SiO₂ on GaN, the barrier for holes is within 0.1 eV of the median of 2 series of measurements (whose values span 1.2 eV). Nitrogen moves the valence edge, and this design may miss by another amount.", "quench_ps": 13.8, "partly_crystallised": false, "strongest_bragg_peak_of_the_cations": 0.218, "barriers_ev": {"electrons": null, "holes": null}, "r2scan_gap_at_one_k_point_ev": 0.022, "largest_force_left_ev_angstrom": 0.102, "structure_from_learned_potential": {"lattice_angstrom": [[9.567, 5.524, 0.0], [-9.567, 5.524, 0.0], [0.0, 0.0, 49.444]], "sites_fractional": [["Ga", 0.0039, 0.5064, 0.5642], ["Ga", 0.1649, 0.836, 0.5655], ["Ga", 0.9982, 0.9968, 0.5673], ["Ga", 0.1623, 0.3425, 0.5688], ["Ga", 0.3341, 0.673, 0.5674], ["Ga", 0.3262, 0.1715, 0.5689], ["Ga", 0.4965, 0.4991, 0.5651], ["Ga", 0.6568, 0.8285, 0.5661], ["Ga", 0.4974, 0.0083, 0.5664], ["Ga", 0.6723, 0.3371, 0.5681], ["Ga", 0.8326, 0.6688, 0.5658], ["Ga", 0.8384, 0.1647, 0.5661], ["N", 0.1711, 0.6739, 0.5529], ["N", 0.3295, 0.0078, 0.5547], ["N", 0.1603, 0.1714, 0.5555], ["N", 0.3313, 0.5042, 0.554], ["N", 0.4969, 0.8404, 0.5542], ["N", 0.4998, 0.3304, 0.5558], ["N", 0.663, 0.6652, 0.5543], ["N", 0.8284, 0.992, 0.5548], ["N", 0.6725, 0.17, 0.5553], ["N", 0.8344, 0.5029, 0.5538], ["N", 0.9983, 0.8356, 0.5528], ["N", 0.9982, 0.3351, 0.5538], ["Ga", 0.1681, 0.6681, 0.514], ["Ga", 0.3325, 0.0013, 0.5149], ["Ga", 0.1658, 0.1675, 0.5153], ["Ga", 0.3323, 0.5005, 0.5147], ["Ga", 0.4989, 0.8339, 0.5146], ["Ga", 0.4999, 0.3319, 0.5152], ["Ga", 0.6665, 0.6665, 0.5144], ["Ga", 0.8329, 0.9984, 0.5147], ["Ga", 0.6679, 0.1674, 0.515], ["Ga", 0.8333, 0.5002, 0.5144], ["Ga", 0.9999, 0.8339, 0.5141], ["Ga", 0.0005, 0.3334, 0.5144], ["N", 0.0, 0.5, 0.502], ["N", 0.1667, 0.8333, 0.502], ["N", 0.0, 0.0, 0.502], ["N", 0.1667, 0.3333, 0.502], ["N", 0.3333, 0.6667, 0.502], ["N", 0.3333, 0.1667, 0.502], ["N", 0.5, 0.5, 0.502], ["N", 0.6667, 0.8333, 0.502], ["N", 0.5, 0.0, 0.502], ["N", 0.6667, 0.3333, 0.502], ["N", 0.8333, 0.6667, 0.502], ["N", 0.8333, 0.1667, 0.502], ["Ga", 0.0, 0.5, 0.4624], ["Ga", 0.1667, 0.8333, 0.4624], ["Ga", 0.0, 0.0, 0.4624], ["Ga", 0.1667, 0.3333, 0.4624], ["Ga", 0.3333, 0.6667, 0.4624], ["Ga", 0.3333, 0.1667, 0.4624], ["Ga", 0.5, 0.5, 0.4624], ["Ga", 0.6667, 0.8333, 0.4624], ["Ga", 0.5, 0.0, 0.4624], ["Ga", 0.6667, 0.3333, 0.4624], ["Ga", 0.8333, 0.6667, 0.4624], ["Ga", 0.8333, 0.1667, 0.4624], ["N", 0.1667, 0.6667, 0.4495], ["N", 0.3333, 1.0, 0.4495], ["N", 0.1667, 0.1667, 0.4495], ["N", 0.3333, 0.5, 0.4495], ["N", 0.5, 0.8333, 0.4495], ["N", 0.5, 0.3333, 0.4495], ["N", 0.6667, 0.6667, 0.4495], ["N", 0.8333, 1.0, 0.4495], ["N", 0.6667, 0.1667, 0.4495], ["N", 0.8333, 0.5, 0.4495], ["N", 0.0, 0.8333, 0.4495], ["N", 1.0, 0.3333, 0.4495], ["Ga", 0.1667, 0.6667, 0.4099], ["Ga", 0.3333, 1.0, 0.4099], ["Ga", 0.1667, 0.1667, 0.4099], ["Ga", 0.3333, 0.5, 0.4099], ["Ga", 0.5, 0.8333, 0.4099], ["Ga", 0.5, 0.3333, 0.4099], ["Ga", 0.6667, 0.6667, 0.4099], ["Ga", 0.8333, 1.0, 0.4099], ["Ga", 0.6667, 0.1667, 0.4099], ["Ga", 0.8333, 0.5, 0.4099], ["Ga", 0.0, 0.8333, 0.4099], ["Ga", 1.0, 0.3333, 0.4099], ["N", 0.0, 0.5, 0.3969], ["N", 0.1667, 0.8333, 0.3969], ["N", 0.0, 0.0, 0.3969], ["N", 0.1667, 0.3333, 0.3969], ["N", 0.3333, 0.6667, 0.3969], ["N", 0.3333, 0.1667, 0.3969], ["N", 0.5, 0.5, 0.3969], ["N", 0.6667, 0.8333, 0.3969], ["N", 0.5, 0.0, 0.3969], ["N", 0.6667, 0.3333, 0.3969], ["N", 0.8333, 0.6667, 0.3969], ["N", 0.8333, 0.1667, 0.3969], ["Ga", 0.0, 0.5, 0.3574], ["Ga", 0.1667, 0.8333, 0.3574], ["Ga", 0.0, 0.0, 0.3574], ["Ga", 0.1667, 0.3333, 0.3574], ["Ga", 0.3333, 0.6667, 0.3574], ["Ga", 0.3333, 0.1667, 0.3574], ["Ga", 0.5, 0.5, 0.3574], ["Ga", 0.6667, 0.8333, 0.3574], ["Ga", 0.5, 0.0, 0.3574], ["Ga", 0.6667, 0.3333, 0.3574], ["Ga", 0.8333, 0.6667, 0.3574], ["Ga", 0.8333, 0.1667, 0.3574], ["N", 0.1667, 0.6667, 0.3444], ["N", 0.3333, 1.0, 0.3444], ["N", 0.1667, 0.1667, 0.3444], ["N", 0.3333, 0.5, 0.3444], ["N", 0.5, 0.8333, 0.3444], ["N", 0.5, 0.3333, 0.3444], ["N", 0.6667, 0.6667, 0.3444], ["N", 0.8333, 1.0, 0.3444], ["N", 0.6667, 0.1667, 0.3444], ["N", 0.8333, 0.5, 0.3444], ["N", 0.0, 0.8333, 0.3444], ["N", 1.0, 0.3333, 0.3444], ["H", 0.3333, 1.0, 0.3238], ["H", 0.1667, 0.1667, 0.3238], ["H", 0.3333, 0.5, 0.3238], ["H", 0.5, 0.8333, 0.3238], ["H", 0.6667, 0.6667, 0.3238], ["H", 0.6667, 0.1667, 0.3238], ["H", 0.8333, 0.5, 0.3238], ["H", 0.0, 0.8333, 0.3238], ["H", 1.0, 0.3333, 0.3238], ["Ga", 0.9983, 0.495, 0.0019], ["Ga", 0.1627, 0.8259, 0.0022], ["Ga", 0.0099, 0.9982, 0.9998], ["Ga", 0.1535, 0.3204, 0.9994], ["Ga", 0.3365, 0.6626, 0.0007], ["Ga", 0.3318, 0.1648, 0.0005], ["Ga", 0.4989, 0.4985, 0.0028], ["Ga", 0.6695, 0.8359, 0.0005], ["Ga", 0.4939, 0.9945, 0.999], ["Ga", 0.6657, 0.3335, 0.0014], ["Ga", 0.8377, 0.6648, 0.9994], ["Ga", 0.8243, 0.1598, 0.9972], ["N", 0.1699, 0.6603, 0.0137], ["N", 0.3289, 0.9961, 0.0129], ["N", 0.1678, 0.1656, 0.0135], ["N", 0.3259, 0.4884, 0.0122], ["N", 0.5025, 0.8333, 0.0128], ["N", 0.4973, 0.3323, 0.0137], ["N", 0.6687, 0.667, 0.0119], ["N", 0.8395, 0.9996, 0.0107], ["N", 0.6601, 0.1631, 0.0123], ["N", 0.8323, 0.4983, 0.0139], ["N", 0.9965, 0.8282, 0.0139], ["N", 0.9905, 0.3248, 0.0124], ["Ga", 0.1673, 0.6658, 0.0531], ["Ga", 0.3332, 0.9997, 0.0526], ["Ga", 0.1671, 0.1668, 0.0528], ["Ga", 0.3313, 0.4978, 0.0527], ["Ga", 0.5003, 0.834, 0.0527], ["Ga", 0.4994, 0.3325, 0.0533], ["Ga", 0.6681, 0.6674, 0.0527], ["Ga", 0.835, 0.0009, 0.0519], ["Ga", 0.666, 0.1659, 0.0522], ["Ga", 0.8332, 0.5001, 0.0531], ["Ga", 0.9993, 0.8327, 0.0531], ["Ga", 0.9984, 0.3317, 0.0524], ["N", 0.0, 0.5, 0.0655], ["N", 0.1667, 0.8333, 0.0655], ["N", 0.0, 0.0, 0.0655], ["N", 0.1667, 0.3333, 0.0655], ["N", 0.3333, 0.6667, 0.0655], ["N", 0.3333, 0.1667, 0.0655], ["N", 0.5, 0.5, 0.0655], ["N", 0.6667, 0.8333, 0.0655], ["N", 0.5, 0.0, 0.0655], ["N", 0.6667, 0.3333, 0.0655], ["N", 0.8333, 0.6667, 0.0655], ["N", 0.8333, 0.1667, 0.0655], ["Ga", 0.0, 0.5, 0.1051], ["Ga", 0.1667, 0.8333, 0.1051], ["Ga", 0.0, 0.0, 0.1051], ["Ga", 0.1667, 0.3333, 0.1051], ["Ga", 0.3333, 0.6667, 0.1051], ["Ga", 0.3333, 0.1667, 0.1051], ["Ga", 0.5, 0.5, 0.1051], ["Ga", 0.6667, 0.8333, 0.1051], ["Ga", 0.5, 0.0, 0.1051], ["Ga", 0.6667, 0.3333, 0.1051], ["Ga", 0.8333, 0.6667, 0.1051], ["Ga", 0.8333, 0.1667, 0.1051], ["N", 0.1667, 0.6667, 0.118], ["N", 0.3333, 1.0, 0.118], ["N", 0.1667, 0.1667, 0.118], ["N", 0.3333, 0.5, 0.118], ["N", 0.5, 0.8333, 0.118], ["N", 0.5, 0.3333, 0.118], ["N", 0.6667, 0.6667, 0.118], ["N", 0.8333, 1.0, 0.118], ["N", 0.6667, 0.1667, 0.118], ["N", 0.8333, 0.5, 0.118], ["N", 0.0, 0.8333, 0.118], ["N", 1.0, 0.3333, 0.118], ["Ga", 0.1667, 0.6667, 0.1576], ["Ga", 0.3333, 1.0, 0.1576], ["Ga", 0.1667, 0.1667, 0.1576], ["Ga", 0.3333, 0.5, 0.1576], ["Ga", 0.5, 0.8333, 0.1576], ["Ga", 0.5, 0.3333, 0.1576], ["Ga", 0.6667, 0.6667, 0.1576], ["Ga", 0.8333, 1.0, 0.1576], ["Ga", 0.6667, 0.1667, 0.1576], ["Ga", 0.8333, 0.5, 0.1576], ["Ga", 0.0, 0.8333, 0.1576], ["Ga", 1.0, 0.3333, 0.1576], ["N", 0.0, 0.5, 0.1705], ["N", 0.1667, 0.8333, 0.1705], ["N", 0.0, 0.0, 0.1705], ["N", 0.1667, 0.3333, 0.1705], ["N", 0.3333, 0.6667, 0.1705], ["N", 0.3333, 0.1667, 0.1705], ["N", 0.5, 0.5, 0.1705], ["N", 0.6667, 0.8333, 0.1705], ["N", 0.5, 0.0, 0.1705], ["N", 0.6667, 0.3333, 0.1705], ["N", 0.8333, 0.6667, 0.1705], ["N", 0.8333, 0.1667, 0.1705], ["Ga", 0.0, 0.5, 0.2101], ["Ga", 0.1667, 0.8333, 0.2101], ["Ga", 0.0, 0.0, 0.2101], ["Ga", 0.1667, 0.3333, 0.2101], ["Ga", 0.3333, 0.6667, 0.2101], ["Ga", 0.3333, 0.1667, 0.2101], ["Ga", 0.5, 0.5, 0.2101], ["Ga", 0.6667, 0.8333, 0.2101], ["Ga", 0.5, 0.0, 0.2101], ["Ga", 0.6667, 0.3333, 0.2101], ["Ga", 0.8333, 0.6667, 0.2101], ["Ga", 0.8333, 0.1667, 0.2101], ["N", 0.1667, 0.6667, 0.2231], ["N", 0.3333, 1.0, 0.2231], ["N", 0.1667, 0.1667, 0.2231], ["N", 0.3333, 0.5, 0.2231], ["N", 0.5, 0.8333, 0.2231], ["N", 0.5, 0.3333, 0.2231], ["N", 0.6667, 0.6667, 0.2231], ["N", 0.8333, 1.0, 0.2231], ["N", 0.6667, 0.1667, 0.2231], ["N", 0.8333, 0.5, 0.2231], ["N", 0.0, 0.8333, 0.2231], ["N", 1.0, 0.3333, 0.2231], ["H", 0.3333, 1.0, 0.2437], ["H", 0.1667, 0.1667, 0.2437], ["H", 0.3333, 0.5, 0.2437], ["H", 0.5, 0.8333, 0.2437], ["H", 0.6667, 0.6667, 0.2437], ["H", 0.6667, 0.1667, 0.2437], ["H", 0.8333, 0.5, 0.2437], ["H", 0.0, 0.8333, 0.2437], ["H", 1.0, 0.3333, 0.2437], ["P", 0.1941, 0.0637, 0.9438], ["O", 0.0634, 0.5256, 0.5996], ["Si", 0.3942, 0.9729, 0.9334], ["O", 0.6586, 0.8313, 0.9587], ["P", 0.5958, 0.6979, 0.6752], ["O", 0.0957, 0.494, 0.8822], ["O", 0.6409, 0.4632, 0.9182], ["O", 0.4649, 0.4682, 0.6022], ["N", 0.9856, 0.2296, 0.8689], ["O", 0.1408, 0.8332, 0.602], ["O", 0.9182, 0.4267, 0.7873], ["Si", 0.1836, 0.8108, 0.9067], ["O", 0.5172, 0.3427, 0.7188], ["P", 0.6001, 0.9304, 0.702], ["N", 0.0339, 0.304, 0.9169], ["O", 0.4894, 0.0545, 0.6017], ["O", 0.0006, 0.6138, 0.8267], ["O", 0.7838, 0.6704, 0.8862], ["Si", 0.0583, 0.7592, 0.8433], ["O", 0.9832, 0.4985, 0.964], ["N", 0.052, 0.6578, 0.9218], ["Si", 0.2245, 0.3595, 0.7628], ["O", 0.2864, 0.1009, 0.7995], ["N", 0.3452, 0.1708, 0.9607], ["Si", 0.7902, 0.7529, 0.8583], ["N", 0.8533, 0.333, 0.839], ["P", 0.1041, 0.3531, 0.8873], ["O", 0.4863, 0.6767, 0.9178], ["O", 0.4548, 0.357, 0.8243], ["O", 0.0898, 0.385, 0.7601], ["N", 0.0039, 0.971, 0.6101], ["N", 0.1573, 0.1522, 0.9244], ["O", 0.78, 0.5522, 0.7123], ["N", 0.6528, 0.9538, 0.9111], ["O", 0.1259, 0.6267, 0.7666], ["N", 0.5395, 0.5303, 0.6859], ["N", 0.0013, 0.5896, 0.689], ["O", 0.9227, 0.1572, 0.5996], ["O", 0.4952, 0.6672, 0.6467], ["P", 0.8731, 0.2059, 0.8454], ["O", 0.6851, 0.1924, 0.6383], ["N", 0.2714, 0.8198, 0.7332], ["O", 0.8664, 0.4363, 0.6468], ["O", 0.7311, 0.4654, 0.8153], ["Si", 0.6131, 0.4729, 0.8341], ["O", 0.5669, 0.5596, 0.959], ["N", 0.6037, 0.3758, 0.648], ["N", 0.3608, 0.0892, 0.739], ["O", 0.356, 0.3919, 0.6472], ["Si", 0.6871, 0.5136, 0.9493], ["O", 0.7894, 0.9896, 0.6383], ["O", 0.5116, 0.1375, 0.9244], ["O", 0.3822, 0.6453, 0.9657], ["P", 0.1805, 0.5426, 0.6187], ["O", 0.6019, 0.7929, 0.6027], ["N", 0.1056, 0.7406, 0.8755], ["N", 0.9251, 0.4497, 0.7351], ["O", 0.7504, 0.0275, 0.7001], ["Si", 0.8733, 0.4561, 0.8188], ["O", 0.729, 0.3729, 0.604], ["O", 0.9106, 0.1429, 0.8224], ["O", 0.9969, 0.7007, 0.6443], ["N", 0.4634, 0.3475, 0.7701], ["Si", 0.9951, 0.7843, 0.617], ["P", 0.5093, 0.518, 0.768], ["P", 0.314, 0.0676, 0.6688], ["P", 0.1496, 0.0917, 0.6274], ["O", 0.7856, 0.8907, 0.8665], ["O", 0.2256, 0.2957, 0.7923], ["N", 0.3543, 0.8406, 0.9109], ["P", 0.3648, 0.9747, 0.7219], ["O", 0.6631, 0.6375, 0.84], ["N", 0.2755, 0.2092, 0.6081], ["Si", 0.5346, 0.0515, 0.6319], ["Si", 0.4864, 0.8105, 0.9032], ["N", 0.505, 0.9928, 0.7094], ["O", 0.0873, 0.9837, 0.9665], ["O", 0.2466, 0.2674, 0.7389], ["O", 0.0687, 0.2446, 0.9653], ["O", 0.8479, 0.4739, 0.8887], ["O", 0.5233, 0.8257, 0.8711], ["N", 0.3363, 0.6783, 0.608], ["Si", 0.4813, 0.3835, 0.6651], ["P", 0.2669, 0.9503, 0.7989], ["O", 0.1191, 0.7619, 0.9669], ["N", 0.5328, 0.7698, 0.6943], ["Si", 0.5174, 0.6751, 0.9495], ["P", 0.3272, 0.375, 0.6167], ["P", 0.0474, 0.1937, 0.9352], ["O", 0.9391, 0.8029, 0.8436], ["O", 0.5149, 0.8964, 0.6378], ["P", 0.7136, 0.3492, 0.6348], ["O", 0.2716, 0.9692, 0.693], ["N", 0.1378, 0.5607, 0.6482], ["P", 0.0067, 0.5749, 0.6578], ["O", 0.9023, 0.0459, 0.9357], ["O", 0.0034, 0.711, 0.7358], ["Si", 0.3592, 0.2735, 0.799], ["N", 0.8508, 0.6393, 0.9587], ["O", 0.248, 0.3867, 0.8816], ["N", 0.6408, 0.3564, 0.9636], ["N", 0.1852, 0.0132, 0.6489], ["Si", 0.0138, 0.5728, 0.891], ["O", 0.7268, 0.0912, 0.8594], ["O", 0.0619, 0.1599, 0.6398], ["O", 0.601, 0.5842, 0.7417], ["Si", 0.6874, 0.9516, 0.876], ["P", 0.9993, 0.6364, 0.9529], ["Si", 0.5045, 0.2321, 0.9479], ["N", 0.2325, 0.96, 0.9262], ["P", 0.489, 0.7588, 0.6237], ["Si", 0.7183, 0.5031, 0.8889], ["O", 0.4335, 0.0611, 0.6543], ["P", 0.007, 0.4656, 0.7618], ["O", 0.7366, 0.0985, 0.9635], ["O", 0.3901, 0.9408, 0.7927], ["O", 0.3707, 0.2217, 0.6774], ["Si", 0.6154, 0.5076, 0.7148], ["Si", 0.7383, 0.9934, 0.9413], ["O", 0.6152, 0.4158, 0.8648], ["P", 0.9176, 0.0641, 0.6233], ["O", 0.1887, 0.8833, 0.8257], ["O", 0.3669, 0.515, 0.7604], ["O", 0.8498, 0.6879, 0.6023], ["O", 0.7429, 0.7607, 0.6674], ["P", 0.928, 0.5677, 0.7168], ["O", 0.4387, 0.954, 0.963], ["O", 0.1419, 0.8598, 0.7757], ["N", 0.2012, 0.4047, 0.6087], ["P", 0.1461, 0.7642, 0.7523], ["O", 0.5783, 0.5982, 0.7921], ["Si", 0.3908, 0.2491, 0.7405]]}, "structure_after_r2scan": {"lattice_angstrom": [[9.567, 5.524, 0.0], [-9.567, 5.524, 0.0], [0.0, 0.0, 49.444]], "sites_fractional": [["Ga", 0.0053, 0.5064, 0.5648], ["Ga", 0.1661, 0.8361, 0.566], ["Ga", 0.9998, 0.9973, 0.568], ["Ga", 0.1649, 0.3433, 0.5694], ["Ga", 0.336, 0.6741, 0.5678], ["Ga", 0.3285, 0.1714, 0.5695], ["Ga", 0.4977, 0.4991, 0.5656], ["Ga", 0.6584, 0.8293, 0.5664], ["Ga", 0.4996, 0.0088, 0.5666], ["Ga", 0.6744, 0.3373, 0.5686], ["Ga", 0.834, 0.6692, 0.5663], ["Ga", 0.8399, 0.1649, 0.5667], ["N", 0.1726, 0.6743, 0.5532], ["N", 0.3312, 0.0078, 0.555], ["N", 0.1622, 0.1719, 0.556], ["N", 0.3327, 0.5049, 0.5543], ["N", 0.4984, 0.8405, 0.5543], ["N", 0.5017, 0.3307, 0.556], ["N", 0.6641, 0.6656, 0.5546], ["N", 0.8303, 0.9927, 0.5551], ["N", 0.6745, 0.1707, 0.5553], ["N", 0.8363, 0.5037, 0.5541], ["N", 0.9996, 0.8363, 0.5532], ["N", 0.0001, 0.3351, 0.5543], ["Ga", 0.1683, 0.6683, 0.5142], ["Ga", 0.3327, 0.0014, 0.515], ["Ga", 0.166, 0.1675, 0.5155], ["Ga", 0.3324, 0.5006, 0.5148], ["Ga", 0.499, 0.8339, 0.5147], ["Ga", 0.5, 0.3318, 0.5153], ["Ga", 0.6666, 0.6666, 0.5146], ["Ga", 0.8333, 0.9986, 0.5149], ["Ga", 0.6682, 0.1676, 0.5151], ["Ga", 0.8335, 0.5004, 0.5146], ["Ga", 0.0, 0.834, 0.5143], ["Ga", 0.0008, 0.3334, 0.5146], ["N", 0.0, 0.5, 0.502], ["N", 0.1667, 0.8333, 0.502], ["N", 0.0, 0.0, 0.502], ["N", 0.1667, 0.3333, 0.502], ["N", 0.3333, 0.6667, 0.502], ["N", 0.3333, 0.1667, 0.502], ["N", 0.5, 0.5, 0.502], ["N", 0.6667, 0.8333, 0.502], ["N", 0.5, 0.0, 0.502], ["N", 0.6667, 0.3333, 0.502], ["N", 0.8333, 0.6667, 0.502], ["N", 0.8333, 0.1667, 0.502], ["Ga", 0.0, 0.5, 0.4624], ["Ga", 0.1667, 0.8333, 0.4624], ["Ga", 0.0, 0.0, 0.4624], ["Ga", 0.1667, 0.3333, 0.4624], ["Ga", 0.3333, 0.6667, 0.4624], ["Ga", 0.3333, 0.1667, 0.4624], ["Ga", 0.5, 0.5, 0.4624], ["Ga", 0.6667, 0.8333, 0.4624], ["Ga", 0.5, 0.0, 0.4624], ["Ga", 0.6667, 0.3333, 0.4624], ["Ga", 0.8333, 0.6667, 0.4624], ["Ga", 0.8333, 0.1667, 0.4624], ["N", 0.1667, 0.6667, 0.4495], ["N", 0.3333, 1.0, 0.4495], ["N", 0.1667, 0.1667, 0.4495], ["N", 0.3333, 0.5, 0.4495], ["N", 0.5, 0.8333, 0.4495], ["N", 0.5, 0.3333, 0.4495], ["N", 0.6667, 0.6667, 0.4495], ["N", 0.8333, 1.0, 0.4495], ["N", 0.6667, 0.1667, 0.4495], ["N", 0.8333, 0.5, 0.4495], ["N", 0.0, 0.8333, 0.4495], ["N", 1.0, 0.3333, 0.4495], ["Ga", 0.1667, 0.6667, 0.4099], ["Ga", 0.3333, 1.0, 0.4099], ["Ga", 0.1667, 0.1667, 0.4099], ["Ga", 0.3333, 0.5, 0.4099], ["Ga", 0.5, 0.8333, 0.4099], ["Ga", 0.5, 0.3333, 0.4099], ["Ga", 0.6667, 0.6667, 0.4099], ["Ga", 0.8333, 1.0, 0.4099], ["Ga", 0.6667, 0.1667, 0.4099], ["Ga", 0.8333, 0.5, 0.4099], ["Ga", 0.0, 0.8333, 0.4099], ["Ga", 1.0, 0.3333, 0.4099], ["N", 0.0, 0.5, 0.3969], ["N", 0.1667, 0.8333, 0.3969], ["N", 0.0, 0.0, 0.3969], ["N", 0.1667, 0.3333, 0.3969], ["N", 0.3333, 0.6667, 0.3969], ["N", 0.3333, 0.1667, 0.3969], ["N", 0.5, 0.5, 0.3969], ["N", 0.6667, 0.8333, 0.3969], ["N", 0.5, 0.0, 0.3969], ["N", 0.6667, 0.3333, 0.3969], ["N", 0.8333, 0.6667, 0.3969], ["N", 0.8333, 0.1667, 0.3969], ["Ga", 0.0, 0.5, 0.3574], ["Ga", 0.1667, 0.8333, 0.3574], ["Ga", 0.0, 0.0, 0.3574], ["Ga", 0.1667, 0.3333, 0.3574], ["Ga", 0.3333, 0.6667, 0.3574], ["Ga", 0.3333, 0.1667, 0.3574], ["Ga", 0.5, 0.5, 0.3574], ["Ga", 0.6667, 0.8333, 0.3574], ["Ga", 0.5, 0.0, 0.3574], ["Ga", 0.6667, 0.3333, 0.3574], ["Ga", 0.8333, 0.6667, 0.3574], ["Ga", 0.8333, 0.1667, 0.3574], ["N", 0.1667, 0.6667, 0.3444], ["N", 0.3333, 1.0, 0.3444], ["N", 0.1667, 0.1667, 0.3444], ["N", 0.3333, 0.5, 0.3444], ["N", 0.5, 0.8333, 0.3444], ["N", 0.5, 0.3333, 0.3444], ["N", 0.6667, 0.6667, 0.3444], ["N", 0.8333, 1.0, 0.3444], ["N", 0.6667, 0.1667, 0.3444], ["N", 0.8333, 0.5, 0.3444], ["N", 0.0, 0.8333, 0.3444], ["N", 1.0, 0.3333, 0.3444], ["H", 0.3333, 1.0, 0.3238], ["H", 0.1667, 0.1667, 0.3238], ["H", 0.3333, 0.5, 0.3238], ["H", 0.5, 0.8333, 0.3238], ["H", 0.6667, 0.6667, 0.3238], ["H", 0.6667, 0.1667, 0.3238], ["H", 0.8333, 0.5, 0.3238], ["H", 0.0, 0.8333, 0.3238], ["H", 1.0, 0.3333, 0.3238], ["Ga", 0.0004, 0.4973, 0.002], ["Ga", 0.1653, 0.8298, 0.0018], ["Ga", 0.0142, 0.003, 0.9993], ["Ga", 0.1552, 0.3211, 0.9997], ["Ga", 0.3382, 0.6646, 0.0005], ["Ga", 0.3361, 0.1673, 0.9993], ["Ga", 0.5001, 0.4994, 0.0025], ["Ga", 0.6709, 0.8373, 1.0], ["Ga", 0.4978, 0.9969, 0.9984], ["Ga", 0.6683, 0.3342, 0.0014], ["Ga", 0.8395, 0.6663, 0.9992], ["Ga", 0.829, 0.1613, 0.9967], ["N", 0.1723, 0.6629, 0.0138], ["N", 0.3323, 0.9986, 0.0127], ["N", 0.1727, 0.1677, 0.0138], ["N", 0.3276, 0.4898, 0.0124], ["N", 0.5047, 0.8349, 0.0128], ["N", 0.4995, 0.3339, 0.0137], ["N", 0.67, 0.6681, 0.0117], ["N", 0.8414, 0.0, 0.0108], ["N", 0.6638, 0.1643, 0.0123], ["N", 0.8343, 0.5005, 0.014], ["N", 0.998, 0.8303, 0.0137], ["N", 0.9927, 0.3272, 0.0127], ["Ga", 0.1677, 0.6662, 0.0529], ["Ga", 0.3337, 0.0003, 0.0522], ["Ga", 0.1679, 0.1669, 0.0527], ["Ga", 0.3314, 0.4979, 0.0526], ["Ga", 0.5007, 0.8344, 0.0524], ["Ga", 0.4992, 0.3325, 0.053], ["Ga", 0.6683, 0.6677, 0.0525], ["Ga", 0.8353, 0.0009, 0.0516], ["Ga", 0.6663, 0.1659, 0.0519], ["Ga", 0.8333, 0.5004, 0.053], ["Ga", 0.9992, 0.8329, 0.0528], ["Ga", 0.9984, 0.3319, 0.0524], ["N", 0.0, 0.5, 0.0655], ["N", 0.1667, 0.8333, 0.0655], ["N", 0.0, 0.0, 0.0655], ["N", 0.1667, 0.3333, 0.0655], ["N", 0.3333, 0.6667, 0.0655], ["N", 0.3333, 0.1667, 0.0655], ["N", 0.5, 0.5, 0.0655], ["N", 0.6667, 0.8333, 0.0655], ["N", 0.5, 0.0, 0.0655], ["N", 0.6667, 0.3333, 0.0655], ["N", 0.8333, 0.6667, 0.0655], ["N", 0.8333, 0.1667, 0.0655], ["Ga", 0.0, 0.5, 0.1051], ["Ga", 0.1667, 0.8333, 0.1051], ["Ga", 0.0, 0.0, 0.1051], ["Ga", 0.1667, 0.3333, 0.1051], ["Ga", 0.3333, 0.6667, 0.1051], ["Ga", 0.3333, 0.1667, 0.1051], ["Ga", 0.5, 0.5, 0.1051], ["Ga", 0.6667, 0.8333, 0.1051], ["Ga", 0.5, 0.0, 0.1051], ["Ga", 0.6667, 0.3333, 0.1051], ["Ga", 0.8333, 0.6667, 0.1051], ["Ga", 0.8333, 0.1667, 0.1051], ["N", 0.1667, 0.6667, 0.118], ["N", 0.3333, 1.0, 0.118], ["N", 0.1667, 0.1667, 0.118], ["N", 0.3333, 0.5, 0.118], ["N", 0.5, 0.8333, 0.118], ["N", 0.5, 0.3333, 0.118], ["N", 0.6667, 0.6667, 0.118], ["N", 0.8333, 1.0, 0.118], ["N", 0.6667, 0.1667, 0.118], ["N", 0.8333, 0.5, 0.118], ["N", 0.0, 0.8333, 0.118], ["N", 1.0, 0.3333, 0.118], ["Ga", 0.1667, 0.6667, 0.1576], ["Ga", 0.3333, 1.0, 0.1576], ["Ga", 0.1667, 0.1667, 0.1576], ["Ga", 0.3333, 0.5, 0.1576], ["Ga", 0.5, 0.8333, 0.1576], ["Ga", 0.5, 0.3333, 0.1576], ["Ga", 0.6667, 0.6667, 0.1576], ["Ga", 0.8333, 1.0, 0.1576], ["Ga", 0.6667, 0.1667, 0.1576], ["Ga", 0.8333, 0.5, 0.1576], ["Ga", 0.0, 0.8333, 0.1576], ["Ga", 1.0, 0.3333, 0.1576], ["N", 0.0, 0.5, 0.1705], ["N", 0.1667, 0.8333, 0.1705], ["N", 0.0, 0.0, 0.1705], ["N", 0.1667, 0.3333, 0.1705], ["N", 0.3333, 0.6667, 0.1705], ["N", 0.3333, 0.1667, 0.1705], ["N", 0.5, 0.5, 0.1705], ["N", 0.6667, 0.8333, 0.1705], ["N", 0.5, 0.0, 0.1705], ["N", 0.6667, 0.3333, 0.1705], ["N", 0.8333, 0.6667, 0.1705], ["N", 0.8333, 0.1667, 0.1705], ["Ga", 0.0, 0.5, 0.2101], ["Ga", 0.1667, 0.8333, 0.2101], ["Ga", 0.0, 0.0, 0.2101], ["Ga", 0.1667, 0.3333, 0.2101], ["Ga", 0.3333, 0.6667, 0.2101], ["Ga", 0.3333, 0.1667, 0.2101], ["Ga", 0.5, 0.5, 0.2101], ["Ga", 0.6667, 0.8333, 0.2101], ["Ga", 0.5, 0.0, 0.2101], ["Ga", 0.6667, 0.3333, 0.2101], ["Ga", 0.8333, 0.6667, 0.2101], ["Ga", 0.8333, 0.1667, 0.2101], ["N", 0.1667, 0.6667, 0.2231], ["N", 0.3333, 1.0, 0.2231], ["N", 0.1667, 0.1667, 0.2231], ["N", 0.3333, 0.5, 0.2231], ["N", 0.5, 0.8333, 0.2231], ["N", 0.5, 0.3333, 0.2231], ["N", 0.6667, 0.6667, 0.2231], ["N", 0.8333, 1.0, 0.2231], ["N", 0.6667, 0.1667, 0.2231], ["N", 0.8333, 0.5, 0.2231], ["N", 0.0, 0.8333, 0.2231], ["N", 1.0, 0.3333, 0.2231], ["H", 0.3333, 1.0, 0.2437], ["H", 0.1667, 0.1667, 0.2437], ["H", 0.3333, 0.5, 0.2437], ["H", 0.5, 0.8333, 0.2437], ["H", 0.6667, 0.6667, 0.2437], ["H", 0.6667, 0.1667, 0.2437], ["H", 0.8333, 0.5, 0.2437], ["H", 0.0, 0.8333, 0.2437], ["H", 1.0, 0.3333, 0.2437], ["P", 0.2024, 0.0664, 0.9438], ["O", 0.0691, 0.5274, 0.5998], ["Si", 0.4006, 0.9743, 0.9333], ["O", 0.6603, 0.8313, 0.9588], ["P", 0.6054, 0.7018, 0.675], ["O", 0.0975, 0.4923, 0.884], ["O", 0.6287, 0.4406, 0.9191], ["O", 0.468, 0.468, 0.6026], ["N", 0.9831, 0.2252, 0.8718], ["O", 0.1428, 0.8371, 0.6025], ["O", 0.9306, 0.4266, 0.7882], ["Si", 0.188, 0.8105, 0.9066], ["O", 0.5313, 0.348, 0.719], ["P", 0.612, 0.9304, 0.705], ["N", 0.044, 0.3139, 0.9207], ["O", 0.4964, 0.0544, 0.602], ["O", 0.0089, 0.6157, 0.8267], ["O", 0.7723, 0.6588, 0.8887], ["Si", 0.0598, 0.7577, 0.8435], ["O", 0.984, 0.4988, 0.9646], ["N", 0.0575, 0.6582, 0.9223], ["Si", 0.2363, 0.3643, 0.7628], ["O", 0.2998, 0.1014, 0.7994], ["N", 0.3562, 0.1765, 0.9597], ["Si", 0.7859, 0.7446, 0.8603], ["N", 0.8673, 0.3393, 0.8409], ["P", 0.1014, 0.3485, 0.8893], ["O", 0.4898, 0.677, 0.9176], ["O", 0.4598, 0.3545, 0.8243], ["O", 0.103, 0.3921, 0.7601], ["N", 0.0054, 0.9712, 0.6116], ["N", 0.157, 0.1516, 0.9261], ["O", 0.7909, 0.5592, 0.7131], ["N", 0.6535, 0.9537, 0.9111], ["O", 0.1352, 0.6314, 0.7674], ["N", 0.5483, 0.5342, 0.6862], ["N", 0.0089, 0.5912, 0.6894], ["O", 0.9198, 0.155, 0.6007], ["O", 0.5017, 0.6692, 0.6466], ["P", 0.8856, 0.2092, 0.8461], ["O", 0.6896, 0.1937, 0.6392], ["N", 0.2856, 0.8258, 0.7344], ["O", 0.8716, 0.4381, 0.6474], ["O", 0.7405, 0.4667, 0.8162], ["Si", 0.618, 0.4701, 0.8339], ["O", 0.5722, 0.5615, 0.9587], ["N", 0.6092, 0.3778, 0.6481], ["N", 0.3738, 0.0945, 0.7393], ["O", 0.3614, 0.392, 0.6478], ["Si", 0.6904, 0.5129, 0.9494], ["O", 0.7955, 0.9973, 0.6413], ["O", 0.5192, 0.1372, 0.9242], ["O", 0.3884, 0.6439, 0.9663], ["P", 0.1853, 0.5446, 0.619], ["O", 0.6094, 0.8025, 0.6032], ["N", 0.1067, 0.7385, 0.876], ["N", 0.934, 0.4562, 0.7362], ["O", 0.7625, 0.0167, 0.7092], ["Si", 0.8826, 0.4553, 0.8195], ["O", 0.7361, 0.3723, 0.6043], ["O", 0.9192, 0.1468, 0.8227], ["O", 0.0015, 0.7029, 0.6449], ["N", 0.4745, 0.3495, 0.7703], ["Si", 0.9968, 0.7859, 0.6177], ["P", 0.5218, 0.5202, 0.7689], ["P", 0.3201, 0.0708, 0.6696], ["P", 0.1519, 0.0928, 0.6285], ["O", 0.7857, 0.8841, 0.8687], ["O", 0.2336, 0.2937, 0.7919], ["N", 0.3577, 0.8396, 0.9113], ["P", 0.3766, 0.979, 0.7222], ["O", 0.6594, 0.6303, 0.842], ["N", 0.2774, 0.2089, 0.6088], ["Si", 0.5394, 0.0528, 0.6324], ["Si", 0.4892, 0.8101, 0.9025], ["N", 0.516, 0.9941, 0.7096], ["O", 0.1044, 0.9867, 0.968], ["O", 0.2623, 0.2775, 0.7384], ["O", 0.0581, 0.2253, 0.9682], ["O", 0.8474, 0.4713, 0.8918], ["O", 0.5262, 0.8268, 0.8707], ["N", 0.3419, 0.6798, 0.6084], ["Si", 0.4885, 0.3859, 0.6657], ["P", 0.2706, 0.9476, 0.7999], ["O", 0.1213, 0.7607, 0.9673], ["N", 0.5449, 0.7749, 0.6941], ["Si", 0.5208, 0.6755, 0.949], ["P", 0.3311, 0.3751, 0.6174], ["P", 0.0472, 0.194, 0.9364], ["O", 0.9344, 0.7914, 0.8462], ["O", 0.5181, 0.8975, 0.6388], ["P", 0.7189, 0.3505, 0.6351], ["O", 0.2817, 0.9722, 0.6936], ["N", 0.1433, 0.5646, 0.6483], ["P", 0.0116, 0.5772, 0.6583], ["O", 0.9034, 0.0438, 0.9362], ["O", 0.0161, 0.7175, 0.7357], ["Si", 0.3672, 0.272, 0.7986], ["N", 0.8537, 0.6399, 0.9586], ["O", 0.2472, 0.3831, 0.8848], ["N", 0.6455, 0.3579, 0.9643], ["N", 0.1872, 0.018, 0.6508], ["Si", 0.0145, 0.5701, 0.8915], ["O", 0.7317, 0.091, 0.8587], ["O", 0.0654, 0.1634, 0.6404], ["O", 0.6092, 0.5869, 0.7422], ["Si", 0.691, 0.9533, 0.8754], ["P", 0.0032, 0.6367, 0.9528], ["Si", 0.515, 0.2455, 0.945], ["N", 0.2384, 0.9614, 0.9264], ["P", 0.4945, 0.7622, 0.6241], ["Si", 0.7132, 0.4918, 0.8894], ["O", 0.4356, 0.0635, 0.6538], ["P", 0.0179, 0.47, 0.7625], ["O", 0.7362, 0.0949, 0.9639], ["O", 0.3886, 0.9266, 0.7961], ["O", 0.3794, 0.2245, 0.6786], ["Si", 0.6259, 0.5131, 0.7152], ["Si", 0.74, 0.9938, 0.9408], ["O", 0.6174, 0.4069, 0.8646], ["P", 0.9192, 0.0664, 0.6247], ["O", 0.1838, 0.8889, 0.8264], ["O", 0.3799, 0.5201, 0.7627], ["O", 0.8523, 0.6886, 0.6028], ["O", 0.751, 0.7618, 0.6664], ["P", 0.9378, 0.5732, 0.7174], ["O", 0.4395, 0.9495, 0.9631], ["O", 0.1497, 0.8627, 0.776], ["N", 0.2057, 0.406, 0.6096], ["P", 0.1569, 0.7685, 0.7526], ["O", 0.5956, 0.5974, 0.793], ["Si", 0.4032, 0.2543, 0.7404]]}, "definitions": "The barrier for holes is the channel's valence edge less the insulator's, and that for electrons is the insulator's conduction edge less the channel's. By our own rule, the glass's valence edge passes over one filled level for every 20 anions, which in oxides usually puts it 0.2 to 0.7 eV under the highest, and with nitrogen can put it further. Its conduction edge passes over up to as many empty levels that are spread over fewer than ten atoms.", "notes_on_the_results": {"why_null": "Most of this design's stacks have no gap, so charge can cross their interfaces and pin the line-up. The mean barriers are left null, as are those of each stack with no gap."}, "run_times": ["r²SCAN and HSE06 on the channel's crystal (4 atoms): 11 s on 16 vCPUs (Intel Xeon).", "melt, quench and vibrations of the glass with PET-MAD, 6 runs (118 atoms): 1,378 to 2,872 s each on 4 vCPUs (AMD EPYC, Intel Xeon).", "r²SCAN relaxation of the glass in the DFT code, 5 runs (118 atoms): 249 to 3,296 s each on 16 vCPUs (Intel Xeon).", "levels of the glass in the DFT code, once with HSE06 and twice with dielectric-dependent PBE0, 5 runs (118 atoms): 300 to 547 s each on 16 vCPUs (Intel Xeon).", "r²SCAN relaxation of the glass in the DFT code, with no result: 556 s on 16 vCPUs (Intel Xeon).", "melt and quench of the insulator on the channel with PET-MAD, 10 runs (300 atoms): 819 to 1,888 s each on 16 vCPUs (AMD EPYC, Intel Xeon).", "r²SCAN relaxation of the stack in the DFT code, 10 runs (390 atoms): 415 to 1,320 s each on 16 vCPUs (Intel Xeon)."]}